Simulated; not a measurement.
{"formula": "NaDySe2", "space_group": "R-3m", "property": "point defect", "of": {"defect": "Se vacancy"}, "method": {"name": "HSE06 supercell at one k-point, with the atoms held where r²SCAN+rVV10 left them after a search in PBEsol, and corrected for its size", "program": "VASP 6.6.1, with our DFT code for the band gap and the permittivities, and pydefect 0.10.1 for the correction", "known_error": "Seven anion vacancies' levels were 0.5 eV from measured ones on average."}, "notes": ["Charges from +2 to 0 were calculated, in a supercell of 48 atoms whose images lie 11.0 Å apart. There, at one mean-value k-point, away from Γ, VASP relaxed six defect structures with PBEsol, and then, with r²SCAN+rVV10, the best at each charge that the defect held. A relaxation stops, often at its first step in the second functional, once it is predicted to gain under 4 meV more in the first or 8 meV in the second, and that gain is counted. One that runs out of steps may have up to 50 meV left. The size correction (after Kumagai and Oba) uses a static permittivity of 8.8 to 15.2 by axis.", "The remaining notes are on the crystal's structure and ground state.", "Dy is calculated as trivalent, with its 4f electrons held in the core, so their moment and levels are left out. Its PAW file is pslibrary's, regenerated with an added f projector that was set by agreement with VASP.", "The gap in r²SCAN+rVV10 is usually too narrow, but the 4f levels that are left out, above all Pr's and Tb's, can really lie inside a wide gap, and make the real one narrower still."], "caution": "Some of these results are doubtful; see the notes after them.", "structure": {"cell": {"a": 4.103, "c": 20.584}, "sites": [["Na", "3a", 0, 0, 0], ["Dy", "3b", 0, 0, 0.5], ["Se", "6c", 0, 0, 0.2442]], "relaxed_in": "r²SCAN+rVV10", "starting_structure": "a calculated one from the Materials Project"}, "values": {"host_band_gap_eV": 2.62, "stable_charges": [2, 1, 0], "further_charges_may_be_stable": true, "transition_levels": [{"charges": "+2/+1", "above_valence_band_eV": 1.65, "below_conduction_band_eV": 0.97}, {"charges": "+1/0", "above_valence_band_eV": 2.33, "below_conduction_band_eV": 0.29}]}, "ground_state": {"method": "r²SCAN+rVV10", "program": "our DFT code", "energy_above_hull_meV_per_atom": 0, "magnetic_order_without_4f_moments": "none"}, "notes_on_the_results": {"notes": ["VASP then ran HSE06 on three of the defect's structures and on the perfect cell, with the atoms held. Those are the states that were stable in r²SCAN or might become so, and the hybrid hasn't tested any other charge. The valence-band top is the perfect cell's highest level, moved by r²SCAN's step from its k-point to the true top, and the gap of 2.6 eV is HSE06's by our DFT code. The 4f electrons of Dy are held in the core, so any band edge, level or trapping that they would bring is left out.", "As the Fermi level rises through the gap, the defect's charge goes from +2 to +1, then 0. (+2/+1) lies 1.65 eV above the valence-band top and 0.97 eV below the conduction-band bottom. (+1/0) lies 2.33 eV above the valence-band top and 0.29 eV below the conduction-band bottom. No negative state was found to be stable in the gap.", "Counting from the valence-band top, the study from r²SCAN+rVV10's energies, in the same gap, has (+2/+1) at 1.47 eV; (+1/0) at 2.29 eV.", "At a charge of +2, its 3 nearest Dy (at first 2.86 Å away) move about 0.3 Å outwards, and its 3 nearest Na (at first 3.00 Å away) move about 0.2 Å outwards. At a charge of +1, with one unpaired electron and 76% of the atoms' spin on three Dy, its 3 nearest Dy (at first 2.86 Å away) move about 0.15 Å outwards, and its 3 nearest Na (at first 3.00 Å away) move about 0.1 Å outwards. At a charge of 0, its 3 nearest Dy (at first 2.86 Å away) move about 0.05 Å inwards, and its 3 nearest Na (at first 3.00 Å away) move about 0.1 Å inwards.", "No run was made at a negative charge, since the search stops where PBEsol shows no level of the defect's own for more electrons, so such a state isn't ruled out.", "HSE06 often makes so wide a gap too narrow, by a few tenths of an eV or, in the widest, by over 2 eV, so levels may lie further from one edge or both than is given, and one just inside the true gap may be missed."]}, "run_times": {"this_property": ["Our DFT code, r²SCAN single point, 2 runs (4 atoms): 6 s (108 k-points) and 8 s (400 k-points) on 4 vCPUs (AMD EPYC).", "Our DFT code, r²SCAN single point with band energies, 3 runs (4 atoms): from 6 s (108 k-points, bands at 8 k-points) to 7 s (196 k-points, bands at 4 k-points) on 4 vCPUs (AMD EPYC), summing to 20 s.", "Our DFT code, HSE06 single point (4 atoms, 108 k-points): 13 s on 16 vCPUs (AMD EPYC).", "Our DFT code, r²SCAN DFPT Γ-point phonons, permittivity and Born charges with their ground state (4 atoms, 108 k-points, 864-point k-mesh for the field's response in a reduced basis, 1,176-point k-mesh for the sum of the electric susceptibility): 4.5 min on 4 vCPUs (AMD EPYC).", "pydefect, finite-size charge corrections, 8 runs: 2 to 3 s each on 4 vCPUs, summing to 21 s.", "Its runs, timed or not, include those on the perfect crystal, and the semilocal search for the defect's structures."]}}